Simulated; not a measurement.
{"formula": "CoSb3", "space_group": "Im-3", "property": "the band gap in LAK, TASK, mTASK or HLE17, semilocal stand-ins for a hybrid", "method": {"name": "a meta-GGA made for gaps, starting from the crystal as relaxed in r²SCAN", "program": "VASP 6.6.1", "settings": {"functional": "TASK"}, "run_in": "TASK", "in_general": "Each meta-GGA is self-consistent on the ground state's structure and magnetic order, without spin–orbit coupling. In our tests against measured gaps, mean errors for s–p semiconductors and wide-gap insulators were: TASK +0.1 and −0.5 eV, mTASK +0.4 and +0.5, LAK −0.2 and −2.4, HLE17 −0.3 and −1.7, and r²SCAN −0.6 and −2.5. All were low for oxides with empty d shells, and TASK averaged −0.7 in oxides and fluorides. VASP gives the levels, and our own scripts find the band edges. Any check in GPAW calls Libxc through a wrapper of our own for LAK and HLE17, and makes some of its PAW files afresh."}, "values": {"band_gap_in_TASK_in_eV": 0.47, "excess_of_the_least_direct_gap_over_the_band_gap_in_TASK_in_eV": 0}, "structure": {"cell": {"a": 9.056}, "sites": [["Co", "8c", 0.25, 0.25, 0.25], ["Sb", "24g", 0, 0.1586, 0.334]], "relaxed_in": "r²SCAN", "starting_structure": "a measured one from the Crystallography Open Database"}, "notes_on_the_results": {"notes": ["Band gap in TASK, by VASP, on the structure that r²SCAN gave: 0.47 eV, direct, at Γ.", "Band gap in r²SCAN itself, by our DFT code in the ground state: 0.43 eV, direct, at Γ."]}, "run_times": {"this_calculation": ["VASP, TASK ground state and band-edge search (16 atoms, 4×4×4 k-mesh): 13 min on 16 vCPUs (AMD EPYC)."]}}